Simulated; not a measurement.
{"formula": "ScIr2Al2", "space_group": "P4/mbm", "property": "electric field gradients and quadrupole couplings", "method": {"name": "r²SCAN", "program": "dft", "known_error": "These runs use the DFT code's usual PAW data, as the ground state did."}, "notes": ["The gradients are for atoms at rest. Vzz is the tensor's principal value of largest size. A coupling is the size of eQVzz/h, for the isotope's tabulated quadrupole moment Q (Stone, IAEA, INDC(NDS)-0833, 2021).", "Spin–orbit coupling is left out, which can move the gradients at and beside Ir. In our tests it moved some heavy elements' by next to nothing, and Bi's in Bi₂Se₃ by over half.", "The gradients are those of the magnetic state, whose order, uneven filling of the orbitals or slight distortion can give a site a gradient or an asymmetry that the structure's symmetry forbids. Where it makes a site's atoms differ, the largest is given. An NQR line leaves out the hyperfine field of that order, which would split it."], "caution": "Some of these results are doubtful; see the notes after them.", "structure": {"cell": {"a": 7.351, "c": 2.831}, "sites": [["Sc", "2a", 0, 0, 0], ["Ir", "4h", 0.1709, 0.6709, 0.5], ["Al", "4g", 0.3741, 0.8741, 0]], "relaxed_in": "r²SCAN", "starting_structure": "a calculated one from the Alexandria database"}, "values": {"sites": {"Sc": {"Vzz_1e21_V_per_m2": 3.02, "asymmetry": 0.0, "isotope": "45Sc", "quadrupole_coupling_size_MHz": 16.0, "highest_NQR_line_MHz": 3.44}, "Ir": {"Vzz_1e21_V_per_m2": -27.2, "asymmetry": 0.04, "Vzz_axis": "along c (towards a neighbouring Ir)", "isotope": "191Ir", "quadrupole_coupling_size_MHz": 537, "highest_NQR_line_MHz": 268}, "Al": {"Vzz_1e21_V_per_m2": -1.31, "asymmetry": 0.33, "isotope": "27Al", "quadrupole_coupling_size_MHz": 4.66, "highest_NQR_line_MHz": 1.37}}}, "ground_state": {"method": "r²SCAN", "program": "dft", "energy_above_hull_meV_per_atom": 113, "magnetic_order": "ferromagnetic", "kind_of_order_is_decided_in_this_method": false}, "notes_on_the_results": {"notes": ["By Löwdin's projections in the DFT code, Ir's d orbitals hold 8.20 electrons, and dxy + dx²−y² − (dxz + dyz)/2 − dz² is +0.16, with z along the axis of Vzz. These counts move charge from anions to cations, so they compare only between sites with like neighbours, and to about 0.03 electron. A positive imbalance makes Vzz more positive, but uneven p orbitals, which aren't counted, often outweigh it.", "The gradient at Ir is less sure than the known error says.", "At Sc and Al, a coarser mesh of k-points may change the gradient by up to a quarter, or by 0.04 × 10²¹ V/m² where it is small.", "The remaining notes are on the crystal's structure and ground state.", "The magnetic order is undecided, since the lowest states are too close to rank with confidence. DFT often gives a metal weak moments that the real one lacks, so this one's may not be real."]}, "run_times": {"this_property": ["r²SCAN single point with electric field gradients (10 atoms, 2,592 k-points, spin-polarised): 44 s on 16 vCPUs (Intel Xeon).", "r²SCAN single point with electric field gradients on a coarser k-mesh as a check (10 atoms, 1,152 k-points, spin-polarised): 78 s on 4 vCPUs (Intel Xeon).", "r²SCAN single point (10 atoms, 576 k-points, spin-polarised): 62 s on 4 vCPUs (AMD EPYC).", "Together these used 21 vCPU-minutes."]}}